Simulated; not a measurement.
{"formula": "Ga3O3(PO4)", "space_group": "R3m", "property": "Bader charges", "method": {"name": "r²SCAN, with Bader's analysis of the density", "program": "our DFT code", "known_error": "In our tests on over 100 crystals, our DFT code's and VASP's mean charges of an element differed by 0.01 e in the median, and by about 0.3 e at most, in perchlorates, where our DFT code's match a calculation with all the electrons."}, "notes": ["Sites are numbered by element in the order of the structure's list, and are given only where an element's atoms differ by 0.05 e or more.", "A Bader charge is not an oxidation state: in a salt it's usually smaller, and in an alloy it also counts how the atoms share the space.", "Our own script averages the atoms' charges, and gives any maximum of the density on a bond between two like atoms of a non-metal or metalloid to those atoms.", "The remaining notes are on the crystal's structure and ground state.", "The gap in r²SCAN is typically 20 to 30% too narrow, by our tests."], "structure": {"cell": {"a": 7.904, "c": 6.739}, "sites": [["Ga", "9b", 0.1299, 0.8701, 0], ["P", "3a", 0, 0, 0.5895], ["O", "3a", 0, 0, 0.8238], ["O", "9b", 0.207, 0.793, 0.772], ["O", "9b", 0.2265, 0.7735, 0.1966]], "relaxed_in": "r²SCAN", "starting_structure": "a measured one from the Crystallography Open Database"}, "values": {"mean_charges_e": {"Ga": 2.04, "P": 3.92, "O": -1.43}, "charges_of_unlike_sites_e": {"O1": -1.51, "O2": -1.3, "O3": -1.54}, "mean_basin_volumes_Å3": {"Ga": 7.8, "P": 2.6, "O": 13.6}}, "ground_state": {"method": "r²SCAN", "program": "our DFT code", "energy_above_hull_meV_per_atom": 0, "magnetic_order": "none"}, "run_times": {"this_property": ["Our DFT code, r²SCAN single point with Bader charges (11 atoms, 325 k-points): 13 s on 4 vCPUs (AMD EPYC)."]}}